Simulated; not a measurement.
{"material": "amorphous SiO₂/largely crystalline HfO₂ with an oxide layer of 50% Lu and 50% V", "family": "dipole layers between amorphous silica and largely crystalline hafnia", "design": {"dopant": "V", "codopant": "Lu", "share": 50}, "added_cations_1e14_per_cm2": {"Lu": 3.63, "V": 3.63}, "method": "Learned potentials made this structure. NEP89 quenched the two films, and PET-MAD relaxed them, and then, with every mass set to 25 u, melted the middle of the stack at 5000 K, held it at 3200 K for 4.5 ps, cooled it to 1400 K in 9 ps and then to 100 K, and relaxed it. r²SCAN at 500 eV (PAW, Γ point, dipole correction) then relaxed it for up to 12 steps, towards 0.12 eV/Å. Atoms tagged 0 stayed where the potentials put them, and those tagged 2 moved as one body. The undoped stacks' and crystalline oxides' values were calculated beforehand in the DFT code, with the same PAW files. A threshold shift is the vacuum step of a blank, which is the same stack with a layer of HfO₂, less this stack's.", "check_against_measurements": "This method missed its check: for six elements, differences between mean shifts were 0.32 V off, where 0.25 was allowed and predicting no change gives 0.44. That supports a large change's direction, and not its size. The other quantities are unchecked. No measured shift was compared for Lu. No measured shift was compared for V.", "limits": "There is no silicon channel, gate metal or fixed charge, and the layer was put at the interface by hand. The potentials have no explicit long-range electrostatics. PET-MAD's energies favour large dipoles more than r²SCAN's do, so it probably exaggerates differences between layers. The slab's free faces can set its gap. The melt's height is fixed by an assumed volume for each oxide, which the added thickness mostly repeats.", "note": "This is one small glass. Its step scatters from glass to glass by 0.6 to 1.2 V, depending on the layer, so only the mean of many is a prediction. A state's shares are as the DFT code divides it among the atoms, and another division would give other shares.", "zero_of_the_shifts": "The blank only adds HfO₂ to HfO₂, which should shift nothing, yet its vacuum step lies 0.26 ± 0.05 V from that of the stack with no layer, for an unknown cause. So the zero of these shifts is unsure by about that much, and those from the blank were mostly more negative than the measured ones. This layer's mean shift is negative from the blank and positive from the stack with no layer, so the calculation doesn't show which way it moves a threshold.", "threshold_shift_of_all_cells_V": {"mean": -0.132, "standard_error": 0.076, "cells": 128, "mean_from_the_stack_with_no_layer": 0.132}, "r2SCAN": {"vacuum_step_hafnia_less_silica_eV": -1.869, "slab_gap_eV": 2.966, "highest_filled_state_shares": {"Si": 0.03, "O": 0.92, "Hf": 0.0, "V": 0.0, "Lu": 0.05}, "lowest_empty_state_shares": {"Si": 0.0, "O": 0.28, "Hf": 0.02, "V": 0.69, "Lu": 0.01}, "threshold_shift_V": 0.473, "largest_force_left_eV_per_angstrom": 2.247, "dopants": {"Lu": {"effective_coordination_number": 5.89, "oxygen_bond_angstrom": 2.227, "share_of_its_oxygens_on_Si": 0.13, "share_of_its_oxygens_on_Hf": 0.48}, "V": {"effective_coordination_number": 3.79, "oxygen_bond_angstrom": 1.707, "share_of_its_oxygens_on_Si": 0.0, "share_of_its_oxygens_on_Hf": 0.33}}, "Si_O_Si_bridges": 48, "oxygens_on_one_Si": 1, "O_O_bonds": 0}, "structure_from_the_learned_potentials": {"cell_angstrom": [10.5, 10.5, 30.0], "elements": "Si O O Si O O O O O O O O O O Si O O O O Si O Si O Si O O O Si O O Si O Si Si O O O O O Si O O Si Si Si Si Si O O O O O O Si Si O O O Si Si Si Si O O O O O O Si Si O O O O Hf O O Hf Hf O O Hf O O O O O Hf Hf O O Hf Hf O O Hf O O O O O Hf O O O Hf Hf Hf O O Hf O O O Hf O O O O O O O O Hf O Hf Hf Hf Hf O O O O O O O O Hf Hf Hf Hf O O O O V O Lu O O Lu O O V O O O O O V Lu O O V O Lu O O", "tags": "100111110011010010000000101011011001100100010100000110010011110011111001221221222221111112221121211121212221121212221122112211212111221212221111111111111111111111111111", "positions_angstrom": [[5.368, 5.181, 10.105], [6.033, 1.217, 6.533], [3.886, 8.082, 8.849], [3.136, 4.344, 11.933], [1.512, 1.004, 12.169], [0.421, 6.642, 12.068], [10.368, 0.371, 10.018], [6.768, 4.542, 10.665], [4.447, 2.524, 8.26], [1.002, 2.716, 5.496], [3.258, 2.922, 12.676], [7.668, 2.245, 11.529], [8.086, 0.843, 8.219], [1.4, 7.841, 9.919], [3.244, 1.565, 8.79], [6.092, 9.52, 8.065], [1.532, 4.392, 11.7], [9.304, 9.105, 8.268], [6.905, 5.936, 6.262], [1.547, 9.244, 6.1], [5.449, 5.414, 8.512], [9.769, 4.477, 8.729], [0.288, 3.91, 7.629], [2.596, 6.413, 6.223], [6.672, 0.054, 12.619], [10.462, 9.365, 5.821], [7.98, 10.21, 10.476], [6.982, 0.121, 7.236], [3.694, 5.574, 12.821], [4.056, 4.32, 10.576], [2.14, 1.703, 6.111], [9.251, 4.464, 11.845], [4.314, 6.98, 12.161], [4.805, 9.402, 9.036], [7.857, 9.764, 6.167], [8.886, 3.372, 9.515], [2.933, 7.836, 11.968], [8.753, 5.523, 8.039], [1.642, 5.239, 5.625], [2.899, 1.683, 11.701], [5.622, 3.816, 6.361], [9.032, 7.354, 6.204], [8.516, 5.862, 6.475], [7.927, 0.665, 11.797], [4.952, 2.414, 6.709], [0.232, 0.176, 11.633], [9.152, 8.893, 6.633], [4.192, 6.049, 6.204], [2.104, 0.169, 5.559], [2.278, 7.878, 5.518], [9.487, 4.816, 5.614], [2.588, 2.064, 10.156], [0.595, 9.16, 11.999], [5.515, 5.344, 6.876], [2.284, 7.912, 8.6], [5.235, 9.376, 10.636], [2.138, 6.531, 7.778], [2.01, 1.713, 7.747], [8.997, 10.398, 9.222], [1.374, 7.848, 11.529], [0.164, 5.188, 11.401], [8.115, 3.673, 10.923], [3.814, 0.082, 8.627], [1.738, 9.137, 7.704], [0.099, 5.336, 9.802], [9.398, 0.563, 12.491], [5.094, 6.614, 10.79], [4.31, 0.959, 11.536], [5.128, 10.183, 12.078], [0.465, 4.179, 6.039], [3.65, 2.209, 5.762], [5.402, 7.443, 13.21], [7.337, 10.09, 24.437], [2.089, 3.079, 24.454], [7.44, 8.339, 20.391], [2.089, 10.084, 24.442], [4.532, 6.576, 24.504], [2.212, 8.229, 20.315], [5.961, 3.079, 22.963], [9.776, 3.083, 24.5], [7.336, 3.086, 24.431], [0.716, 10.084, 22.971], [9.778, 6.586, 24.494], [1.139, 1.386, 18.778], [7.589, 5.579, 15.183], [8.753, 9.938, 20.424], [3.511, 6.616, 20.579], [4.984, 3.071, 19.208], [7.752, 4.904, 20.458], [2.089, 6.586, 24.453], [4.532, 3.074, 24.498], [0.718, 3.085, 22.98], [2.377, 4.835, 20.36], [8.824, 3.177, 20.726], [10.101, 4.834, 22.685], [5.063, 10.196, 18.879], [2.125, 8.332, 22.491], [0.986, 10.182, 20.815], [6.242, 10.109, 20.835], [6.269, 1.315, 18.928], [7.373, 8.333, 22.486], [7.143, 4.822, 17.156], [10.1, 8.335, 22.679], [3.297, 7.747, 18.367], [2.128, 4.836, 22.498], [8.631, 8.334, 24.068], [3.381, 1.326, 24.076], [7.639, 1.312, 20.392], [8.687, 6.696, 20.135], [7.375, 4.842, 22.482], [2.421, 1.311, 20.393], [4.532, 10.076, 24.501], [0.734, 8.455, 18.923], [9.778, 10.084, 24.494], [8.628, 1.334, 24.065], [7.372, 1.335, 22.479], [0.988, 6.531, 20.77], [5.728, 1.647, 14.823], [10.1, 1.337, 22.681], [4.845, 1.327, 22.679], [6.22, 6.588, 20.841], [6.024, 8.353, 18.915], [4.85, 4.83, 22.688], [3.381, 8.326, 24.076], [6.264, 3.04, 20.834], [4.921, 6.515, 19.054], [8.628, 4.834, 24.068], [10.245, 10.241, 19.046], [5.962, 10.08, 22.968], [1.002, 3.004, 20.857], [6.689, 8.055, 15.567], [3.725, 1.473, 18.703], [2.125, 1.339, 22.491], [4.848, 8.328, 22.686], [3.458, 9.93, 20.136], [7.338, 6.585, 24.447], [9.045, 1.448, 18.886], [0.719, 6.585, 22.976], [5.967, 6.58, 22.973], [3.384, 4.827, 24.081], [10.223, 3.062, 19.26], [6.344, 4.826, 19.062], [2.077, 9.277, 16.272], [5.639, 6.095, 17.092], [8.371, 6.684, 17.316], [2.371, 7.704, 16.772], [3.525, 3.044, 20.677], [5.17, 6.298, 14.928], [3.366, 7.034, 15.615], [4.609, 10.212, 16.926], [5.743, 10.04, 15.074], [5.053, 4.209, 14.722], [4.443, 9.801, 13.464], [4.876, 2.817, 15.605], [8.755, 9.25, 17.862], [0.972, 6.768, 16.841], [0.023, 0.252, 16.765], [3.814, 4.752, 18.852], [8.821, 4.428, 18.44], [9.179, 9.814, 16.306], [2.526, 0.722, 16.968], [7.904, 0.122, 15.653], [0.976, 4.653, 18.879], [8.106, 7.17, 15.711], [3.255, 2.322, 15.871], [10.307, 6.46, 18.634], [9.384, 8.287, 15.285], [5.818, 3.229, 17.122]]}, "structure_after_r2SCAN": {"cell_angstrom": [10.5, 10.5, 30.0], "elements": "Si O O Si O O O O O O O O O O Si O O O O Si O Si O Si O O O Si O O Si O Si Si O O O O O Si O O Si Si Si Si Si O O O O O O Si Si O O O Si Si Si Si O O O O O O Si Si O O O O Hf O O Hf Hf O O Hf O O O O O Hf Hf O O Hf Hf O O Hf O O O O O Hf O O O Hf Hf Hf O O Hf O O O Hf O O O O O O O O Hf O Hf Hf Hf Hf O O O O O O O O Hf Hf Hf Hf O O O O V O Lu O O Lu O O V O O O O O V Lu O O V O Lu O O", "tags": "100111110011010010000000101011011001100100010100000110010011110011111001221221222221111112221121211121212221121212221122112211212111221212221111111111111111111111111111", "positions_angstrom": [[5.303, 5.22, 10.147], [6.033, 1.217, 6.533], [3.886, 8.082, 8.849], [3.019, 4.232, 11.838], [1.387, 0.957, 12.213], [0.376, 6.603, 12.067], [10.337, 0.27, 10.083], [6.636, 4.368, 10.612], [4.447, 2.524, 8.26], [1.002, 2.716, 5.496], [3.22, 2.82, 12.575], [7.751, 2.203, 11.552], [8.086, 0.843, 8.219], [1.559, 7.825, 10.022], [3.244, 1.565, 8.79], [6.092, 9.52, 8.065], [1.419, 4.31, 11.712], [9.304, 9.105, 8.268], [6.905, 5.936, 6.262], [1.547, 9.244, 6.1], [5.449, 5.414, 8.512], [9.769, 4.477, 8.729], [0.288, 3.91, 7.629], [2.596, 6.413, 6.223], [6.552, 0.112, 12.565], [10.462, 9.365, 5.821], [7.925, 10.184, 10.453], [6.982, 0.121, 7.236], [3.733, 5.223, 12.909], [3.874, 4.453, 10.459], [2.14, 1.703, 6.111], [9.13, 4.528, 11.816], [4.412, 6.832, 12.613], [4.805, 9.402, 9.036], [7.857, 9.764, 6.167], [8.891, 3.36, 9.505], [2.89, 7.435, 12.269], [8.753, 5.523, 8.039], [1.642, 5.239, 5.625], [2.803, 1.496, 11.795], [5.622, 3.816, 6.361], [9.032, 7.354, 6.204], [8.516, 5.862, 6.475], [7.884, 0.604, 11.795], [4.952, 2.414, 6.709], [0.181, 0.042, 11.692], [9.152, 8.893, 6.633], [4.192, 6.049, 6.204], [2.104, 0.169, 5.559], [2.278, 7.878, 5.518], [9.487, 4.816, 5.614], [2.663, 1.849, 10.236], [0.699, 9.081, 12.077], [5.515, 5.344, 6.876], [2.284, 7.912, 8.6], [5.327, 9.397, 10.539], [2.138, 6.531, 7.778], [2.01, 1.713, 7.747], [8.973, 10.379, 9.229], [1.444, 7.739, 11.627], [0.089, 5.172, 11.397], [8.069, 3.643, 10.884], [3.814, 0.082, 8.627], [1.738, 9.137, 7.704], [0.096, 5.331, 9.803], [9.322, 0.368, 12.527], [5.24, 6.521, 11.201], [4.006, 0.519, 11.983], [5.187, 9.943, 12.031], [0.465, 4.179, 6.039], [3.65, 2.209, 5.762], [5.285, 6.568, 14.053], [6.817, 8.168, 24.578], [1.569, 1.156, 24.595], [6.837, 6.406, 20.564], [1.569, 8.161, 24.583], [4.012, 4.653, 24.644], [1.677, 6.325, 20.478], [5.441, 1.157, 23.104], [9.256, 1.16, 24.641], [6.816, 1.164, 24.571], [0.196, 8.162, 23.112], [9.258, 4.664, 24.635], [0.566, -0.559, 18.84], [7.014, 4.173, 15.379], [8.175, 7.947, 20.468], [2.958, 4.706, 20.736], [4.464, 1.185, 19.298], [7.211, 2.979, 20.578], [1.568, 4.664, 24.594], [4.012, 1.151, 24.639], [0.198, 1.163, 23.12], [1.849, 2.903, 20.504], [8.287, 1.253, 20.876], [9.581, 2.911, 22.826], [4.452, 8.287, 18.882], [1.605, 6.409, 22.632], [0.457, 8.288, 20.97], [5.693, 8.207, 20.982], [5.705, -0.618, 19.021], [6.853, 6.411, 22.627], [6.616, 3.136, 17.252], [9.58, 6.413, 22.82], [2.783, 5.93, 18.561], [1.608, 2.914, 22.639], [8.111, 6.412, 24.209], [2.861, -0.596, 24.217], [7.061, -0.617, 20.508], [8.123, 4.784, 20.335], [6.855, 2.919, 22.622], [1.877, -0.587, 20.498], [4.012, 8.154, 24.642], [0.143, 6.494, 19.168], [9.258, 8.162, 24.634], [8.108, -0.588, 24.206], [6.852, -0.588, 22.62], [0.457, 4.584, 20.929], [5.131, -0.013, 14.945], [9.58, -0.585, 22.822], [4.325, -0.595, 22.82], [5.638, 4.681, 20.989], [5.48, 6.483, 19.055], [4.33, 2.908, 22.829], [2.86, 6.403, 24.217], [5.741, 1.137, 20.929], [4.372, 4.634, 19.223], [8.108, 2.911, 24.209], [9.721, 8.305, 19.208], [5.442, 8.157, 23.109], [0.463, 1.043, 20.983], [6.303, 6.57, 16.258], [3.153, -0.385, 18.787], [1.605, -0.584, 22.632], [4.328, 6.405, 22.826], [2.913, 8.055, 20.248], [6.818, 4.663, 24.588], [8.504, -0.484, 19.054], [0.199, 4.662, 23.117], [5.447, 4.658, 23.114], [2.864, 2.905, 24.222], [9.654, 1.145, 19.396], [5.818, 3.003, 19.171], [1.338, 7.518, 16.804], [5.058, 4.328, 17.244], [7.948, 4.894, 17.6], [1.801, 5.895, 17.01], [3.008, 1.123, 20.798], [4.701, 4.809, 15.109], [2.784, 5.413, 15.747], [4.045, 8.434, 16.921], [5.426, 8.37, 15.154], [4.721, 2.655, 14.87], [4.82, 8.591, 12.968], [4.398, 1.246, 15.716], [8.631, 7.721, 17.56], [0.487, 4.869, 17.069], [-0.277, -1.108, 16.066], [3.293, 2.865, 19.0], [8.274, 2.546, 18.606], [8.967, 8.314, 15.976], [1.935, -0.92, 16.962], [7.562, -1.481, 15.416], [0.463, 2.694, 19.036], [7.663, 5.666, 16.068], [2.774, 0.816, 16.04], [9.786, 4.501, 18.855], [8.915, 6.586, 15.222], [5.344, 1.454, 17.263]]}, "run_times": ["melt and quench of 2 cells with the learned potential PET-MAD, 64 runs (168 atoms): 2,407 to 5,410 s each on 4 vCPUs (AMD EPYC, Intel Xeon).", "r²SCAN relaxation, 128 runs (168 atoms): 108 to 1,601 s each on 16 vCPUs (AMD EPYC, Intel Xeon).", "HSE06 single point, 4 runs (168 atoms): 664 to 1,218 s each on 16 vCPUs (AMD EPYC, Intel Xeon)."]}